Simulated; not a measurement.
{"material": "TaB on Ga₂AsP(001)", "family": "metallic compounds on III–V and II–VI semiconductors", "design": {"semiconductor": "Ga2AsP", "face": "(001)", "contact": "TaB"}, "name": "TaB on Ga₂AsP(001)", "semiconductor": "Ga2AsP", "semiconductor_face": "(001)", "contact": "TaB", "contact_structure": "relaxed from COD 2310099", "contact_space_group": "Cmcm", "spin": "none, so any magnetic order is left out", "terminating_element": null, "segregated_element": null, "method": "Periodic cells of alternating semiconductor and contact, each with two interfaces and its own orientation of the contact, which takes the strain. The learned potential PET-MAD chose each cell's endings and arrangement. Our DFT code then relaxed all but the semiconductor's middle in r²SCAN (PAW, 480 eV). A barrier joins r²SCAN's Fermi level to the bulk's HSE06 band edges through the electrostatic potential in that middle, with spin–orbit coupling in the valence edge. It and the interface energy are means of the cell's two interfaces. The interface energy is against the bulk semiconductor and the strained contact, whose strain energy is the learned potential's, at the chemical potentials given, which are in the middle of any range that is left free, and against the pure element for any added atoms. That with no reservoir has each cell at the potentials that favour it least, of those that the two crystals allow with the difference between the two mixed elements held as given. A relaxation has settled once its forces are under 0.12 eV/Å and the next step promises under 0.03 eV, or once they are under 0.35 eV/Å and two steps have gained under 0.03 eV.", "check_against_measurements": {"summary": "This method failed its comparison with measurements on such contacts. Against 47 published barriers of cleanly laid contacts on III–V crystals, nearly all pure metals and two on an antimony-covered face, it was 0.30 eV off (root mean square), and 0.19 eV too low on average. The difference between two contacts on one crystal was 0.22 eV off, which is worse than the 0.17 eV of predicting none, though the difference between two semiconductors under one metal did beat that. These compounds, the ordered alloys and interface energies are unchecked. So these values are this method's, and aren't known to be a real contact's.", "properties": {}}, "notes": ["arsenic's chemical potential is against its layers as r²SCAN relaxed them, which lie much further apart than in grey arsenic", "every interface is clean and at 0 K; the search lets the outer 3 to 4 Å of each crystal mix, which for a reactive metal can take up most or all of the contact, as that may be only 11 Å thick", "the search is short and can miss the lowest arrangement, and the barriers have no image lowering or band bending", "the k-mesh is shifted to leave out the zone's centre, so states at a band's very edge aren't sampled; a negative barrier means that the Fermi level lies in the band, and its size is rough", "VASP supplied the band edges' small steps from the k-mesh to the true extrema, and the spin–orbit shift", "the two mixed elements' chemical potentials differ as the energies of formation of GaAs and GaP do, or as nearly as the contact allows", "Ga₂AsP is an ordered crystal, which stands for the alloy with equal parts"], "caution": "Some of these results are doubtful; see the notes after them.", "electron_barrier_eV": 0.95, "hole_barrier_eV": 0.86, "hse06_band_gap_eV": 1.81, "interface_energy_J_per_m2": 1.79, "interface_energy_with_no_reservoir_J_per_m2": 2.81, "values_are": "means over the cells", "cells_without_a_result": 0, "barrier_standard_error_eV": 0.07, "barrier_standard_error_is": "from the difference between a cell's two interfaces", "chemical_potentials_against_the_elements_eV": {"Ga": -0.44, "As": -0.44, "P": -0.59, "Ta": -0.88, "B": -0.88}, "cells": [{"contact_face": "(110)", "contact_strains_percent": [5.8, -0.3], "area_angstrom2": 92.7, "formula": "As25B48Ga50P31Ta60", "electron_barrier_eV": 0.89, "hole_barrier_eV": 0.92, "interface_energy_J_per_m2": 1.86, "rough_electron_barriers_at_the_semiconductors_upper_and_lower_faces_from_the_field_in_its_middle_eV": [0.73, 1.05], "depth_of_the_deepest_atom_whose_bonding_differs_from_the_bulks_angstrom": 4.0, "k_mesh": [4, 2, 1], "largest_force_eV_per_angstrom": 0.106, "relaxation_settled": true, "thickest_mixed_layer_angstrom": 0.0, "contact_atoms": 108, "contact_atoms_over_3.6_angstrom_from_the_semiconductors": 71, "structure_from_the_learned_potential": {"lattice_angstrom": [[0.0, 7.861, 0.0], [-11.791, 0.0, 0.0], [-3.714, -0.118, 38.621]], "species": ["Ta", "Ta", "Ta", "Ta", "Ta", "Ta", "B", "B", "B", "B", "B", "B", "B", "B", "B", "B", "B", "B", "Ta", "Ta", "Ta", "Ta", "Ta", "Ta", "Ta", "Ta", "Ta", "Ta", "Ta", "Ta", "P", "P", "P", "P", "As", "P", "P", "P", "Ga", "Ga", "Ga", "Ga", "Ga", "Ga", "As", "As", "As", "As", "As", "As", "Ga", "Ga", "Ga", "Ga", "Ga", "Ga", "P", "P", "P", "P", "P", "P", "Ga", "Ga", "Ga", "Ga", "Ga", "Ga", "As", "As", "As", "As", "As", "As", "Ga", "Ga", "Ga", "Ga", "Ga", "Ga", "P", "P", "P", "P", "P", "P", "Ga", "Ga", "Ga", "Ga", "Ga", "Ga", "As", "As", "As", "As", "As", "As", "Ga", "Ga", "Ga", "Ga", "Ga", "Ga", "P", "P", "P", "P", "P", "P", "Ga", "Ga", "Ga", "Ga", "Ga", "Ga", "As", "As", "As", "As", "As", "As", "Ga", "Ga", "Ga", "Ga", "Ga", "Ga", "P", "Ga", "P", "P", "P", "P", "Ga", "P", "Ta", "Ta", "Ta", "Ta", "Ta", "Ta", "Ta", "Ta", "Ta", "Ta", "Ta", "Ta", "B", "B", "B", "B", "B", "B", "B", "B", "B", "B", "B", "B", "Ta", "Ta", "Ta", "Ta", "Ta", "Ta", "Ta", "Ta", "Ta", "Ta", "Ta", "Ta", "B", "B", "B", "B", "B", "B", "B", "B", "B", "B", "B", "B", "Ta", "Ta", "Ta", "Ta", "Ta", "Ta", "Ta", "Ta", "Ta", "Ta", "Ta", "Ta", "B", "B", "B", "B", "B", "B", "B", "B", "B", "B", "B", "B", "Ta", "Ta", "Ta", "Ta", "Ta", "Ta"], "cartesian_positions_angstrom": [[-7.95, 7.31, -17.182], [-5.981, 2.082, -17.179], [-4.011, 4.69, -17.168], [-2.031, 7.319, -17.155], [-0.077, 2.062, -17.144], [-9.915, 4.683, -17.137], [-3.944, 0.692, -16.31], [-1.974, 3.311, -16.288], [-7.9, 3.323, -16.298], [-5.912, 5.928, -16.294], [-9.856, 0.689, -16.278], [-11.796, 5.963, -16.241], [-7.979, 1.496, -15.913], [-4.074, 6.716, -15.891], [-2.093, 1.478, -15.869], [-9.956, 6.704, -15.86], [-6.022, 4.1, -15.867], [-0.132, 4.119, -15.854], [-5.983, 0.129, -15.143], [-2.085, 5.375, -15.106], [-3.999, 2.723, -15.111], [-9.895, 2.708, -15.101], [-7.959, 5.373, -15.079], [-0.023, 0.148, -14.922], [-8.832, 0.122, -14.229], [-3.061, 0.092, -14.171], [-6.971, 2.762, -14.177], [-1.056, 2.757, -14.167], [-5.003, 5.341, -14.157], [-10.902, 5.351, -14.064], [-6.881, 6.705, -13.222], [-2.992, 3.995, -13.188], [-9.002, 4.002, -13.159], [-1.205, 6.479, -13.103], [-5.065, 1.409, -13.068], [-1.267, 0.86, -12.6], [-10.303, 7.31, -12.467], [-5.927, 4.041, -12.226], [-0.076, 3.964, -11.673], [-3.766, 7.733, -11.465], [-8.074, 7.733, -11.373], [-7.906, 3.939, -11.049], [-3.966, 3.864, -10.996], [-11.764, 0.093, -10.748], [-7.847, 1.849, -9.838], [-0.136, 5.768, -9.753], [-3.776, 1.798, -9.786], [-3.946, 5.928, -9.751], [-11.662, 2.232, -9.72], [-8.009, 5.93, -9.719], [-5.823, 1.904, -8.396], [-5.952, 5.903, -8.336], [-1.877, 2.002, -8.3], [-9.958, 5.884, -8.285], [-9.748, 1.979, -8.275], [-2.018, 5.9, -8.252], [-9.845, 7.861, -6.958], [-9.809, 3.935, -6.935], [-5.899, 7.852, -6.973], [-5.897, 3.898, -7.022], [-1.946, 7.884, -6.955], [-1.98, 3.935, -6.932], [-7.861, 7.862, -5.61], [-7.861, 3.931, -5.61], [-3.93, 7.862, -5.61], [-3.93, 3.931, -5.61], [0.0, 0.0, -5.61], [0.0, 3.931, -5.61], [-7.861, 1.965, -4.171], [-7.861, 5.896, -4.171], [-3.93, 1.965, -4.171], [-3.93, 5.896, -4.171], [-11.791, 1.965, -4.171], [-11.791, 5.896, -4.171], [-9.826, 1.965, -2.731], [-9.826, 5.896, -2.731], [-5.896, 1.965, -2.731], [-5.896, 5.896, -2.731], [-1.965, 1.965, -2.731], [-1.965, 5.896, -2.731], [-9.826, 7.862, -1.39], [-9.826, 3.931, -1.39], [-5.896, 7.862, -1.39], [-5.896, 3.931, -1.39], [-1.965, 7.862, -1.39], [-1.965, 3.931, -1.39], [-7.861, 7.862, -0.048], [-7.861, 3.931, -0.048], [-3.93, 7.862, -0.048], [-3.93, 3.931, -0.048], [0.0, 0.0, -0.048], [0.0, 3.931, -0.048], [-7.861, 1.965, 1.39], [-7.861, 5.896, 1.39], [-3.93, 1.965, 1.39], [-3.93, 5.896, 1.39], [-11.791, 1.965, 1.39], [-11.791, 5.896, 1.39], [-9.826, 1.965, 2.83], [-9.826, 5.896, 2.83], [-5.896, 1.965, 2.83], [-5.896, 5.896, 2.83], [-1.965, 1.965, 2.83], [-1.965, 5.896, 2.83], [-9.826, 7.862, 4.172], [-9.826, 3.931, 4.172], [-5.896, 7.862, 4.172], [-5.896, 3.931, 4.172], [-1.965, 7.862, 4.172], [-1.965, 3.931, 4.172], [-7.861, 7.862, 5.513], [-7.861, 3.931, 5.513], [-3.93, 7.862, 5.513], [-3.93, 3.931, 5.513], [0.0, 0.0, 5.513], [0.0, 3.931, 5.513], [-7.786, 1.991, 6.901], [-7.857, 5.806, 7.054], [-3.814, 1.954, 6.994], [-4.003, 5.869, 6.991], [-11.82, 2.053, 6.983], [-11.829, 5.881, 6.932], [-2.011, 6.076, 8.329], [-5.806, 1.769, 8.329], [-9.907, 5.645, 8.41], [-9.764, 2.229, 8.3], [-5.89, 5.508, 8.526], [-1.916, 2.226, 8.592], [-9.877, 7.855, 9.162], [-7.736, 0.673, 9.95], [-5.657, 7.43, 9.92], [-1.996, 0.093, 9.943], [-5.865, 3.317, 10.044], [-1.826, 4.566, 10.066], [-11.65, 1.102, 10.302], [-9.728, 3.937, 10.281], [-1.917, 2.527, 11.473], [-5.811, 5.304, 11.535], [-11.686, 5.175, 11.548], [-7.808, 2.731, 11.556], [-3.863, -0.018, 11.567], [-9.712, -0.06, 11.66], [-2.893, 5.21, 12.353], [-4.807, 2.596, 12.351], [-10.729, 2.583, 12.383], [-6.785, 0.004, 12.401], [-0.898, -0.101, 12.435], [-8.742, 5.263, 12.439], [-0.863, 3.806, 13.202], [-6.698, 3.888, 13.249], [-2.789, 1.213, 13.257], [-10.705, 6.433, 13.268], [-8.674, 1.267, 13.28], [-4.752, 6.474, 13.271], [-6.81, 2.027, 13.598], [-4.868, 4.611, 13.6], [-0.949, 1.962, 13.604], [-2.907, 7.215, 13.63], [-10.737, 4.613, 13.635], [-8.712, 7.263, 13.692], [-2.851, 3.255, 14.484], [-0.89, 5.849, 14.496], [-8.736, 3.282, 14.506], [-4.809, 0.652, 14.51], [-6.766, 5.904, 14.514], [-10.703, 0.627, 14.524], [-7.724, 0.65, 15.416], [-1.85, 0.614, 15.397], [-9.708, 5.875, 15.41], [-5.766, 3.255, 15.391], [-3.807, 5.859, 15.399], [-11.676, 3.234, 15.371], [-5.708, 7.133, 16.295], [-11.63, 7.114, 16.285], [-7.675, 4.516, 16.288], [-3.751, 1.887, 16.284], [-1.796, 4.491, 16.277], [-9.651, 1.89, 16.285], [-3.876, 0.037, 16.664], [-9.759, 0.044, 16.67], [-5.833, 5.284, 16.665], [-1.916, 2.653, 16.651], [-11.739, 5.27, 16.659], [-7.796, 2.676, 16.662], [-1.858, 6.537, 17.538], [-7.745, 6.549, 17.545], [-3.819, 3.922, 17.543], [-11.682, 1.299, 17.532], [-9.717, 3.926, 17.534], [-5.779, 1.309, 17.546], [-8.709, 1.293, 18.428], [-2.815, 1.282, 18.431], [-10.681, 6.527, 18.427], [-6.74, 3.912, 18.432], [-4.774, 6.528, 18.435], [-0.854, 3.902, 18.425], [-6.683, 7.788, 19.308], [-0.811, 7.784, 19.296], [-8.66, 5.166, 19.298], [-4.717, 2.55, 19.313], [-2.759, 5.167, 19.313], [-10.632, 2.547, 19.292], [-4.835, 0.702, 19.693], [-10.742, 0.702, 19.671], [-6.799, 5.948, 19.687], [-2.884, 3.318, 19.69], [-0.928, 5.936, 19.683], [-8.774, 3.328, 19.676], [-2.832, 7.203, 20.592], [-8.714, 7.199, 20.556], [-4.778, 4.586, 20.584], [-0.862, 1.958, 20.556], [-10.689, 4.581, 20.567], [-6.747, 1.962, 20.571]]}, "structure_relaxed_in_r2scan": {"lattice_angstrom": [[0.0, 7.861, 0.0], [-11.791, 0.0, 0.0], [-3.69, -0.137, 38.623]], "species": ["Ta", "Ta", "Ta", "Ta", "Ta", "Ta", "B", "B", "B", "B", "B", "B", "B", "B", "B", "B", "B", "B", "Ta", "Ta", "Ta", "Ta", "Ta", "Ta", "Ta", "Ta", "Ta", "Ta", "Ta", "Ta", "P", "P", "P", "P", "As", "P", "P", "P", "Ga", "Ga", "Ga", "Ga", "Ga", "Ga", "As", "As", "As", "As", "As", "As", "Ga", "Ga", "Ga", "Ga", "Ga", "Ga", "P", "P", "P", "P", "P", "P", "Ga", "Ga", "Ga", "Ga", "Ga", "Ga", "As", "As", "As", "As", "As", "As", "Ga", "Ga", "Ga", "Ga", "Ga", "Ga", "P", "P", "P", "P", "P", "P", "Ga", "Ga", "Ga", "Ga", "Ga", "Ga", "As", "As", "As", "As", "As", "As", "Ga", "Ga", "Ga", "Ga", "Ga", "Ga", "P", "P", "P", "P", "P", "P", "Ga", "Ga", "Ga", "Ga", "Ga", "Ga", "As", "As", "As", "As", "As", "As", "Ga", "Ga", "Ga", "Ga", "Ga", "Ga", "P", "Ga", "P", "P", "P", "P", "Ga", "P", "Ta", "Ta", "Ta", "Ta", "Ta", "Ta", "Ta", "Ta", "Ta", "Ta", "Ta", "Ta", "B", "B", "B", "B", "B", "B", "B", "B", "B", "B", "B", "B", "Ta", "Ta", "Ta", "Ta", "Ta", "Ta", "Ta", "Ta", "Ta", "Ta", "Ta", "Ta", "B", "B", "B", "B", "B", "B", "B", "B", "B", "B", "B", "B", "Ta", "Ta", "Ta", "Ta", "Ta", "Ta", "Ta", "Ta", "Ta", "Ta", "Ta", "Ta", "B", "B", "B", "B", "B", "B", "B", "B", "B", "B", "B", "B", "Ta", "Ta", "Ta", "Ta", "Ta", "Ta"], "cartesian_positions_angstrom": [[-7.977, 7.344, -17.191], [-6.006, 2.126, -17.187], [-4.033, 4.729, -17.183], [-2.065, 7.348, -17.171], [-0.114, 2.097, -17.167], [-9.937, 4.709, -17.153], [-3.97, 0.725, -16.326], [-2.011, 3.344, -16.319], [-7.959, 3.336, -16.328], [-5.944, 5.964, -16.308], [-9.922, 0.702, -16.305], [-11.83, 5.97, -16.272], [-7.989, 1.541, -15.923], [-4.098, 6.773, -15.911], [-2.14, 1.52, -15.898], [-10.0, 6.75, -15.876], [-6.015, 4.165, -15.894], [-0.156, 4.16, -15.883], [-6.011, 0.17, -15.154], [-2.106, 5.405, -15.114], [-4.033, 2.769, -15.123], [-9.934, 2.731, -15.108], [-7.973, 5.398, -15.081], [-0.123, 0.187, -15.037], [-8.878, 0.14, -14.26], [-3.092, 0.133, -14.166], [-6.965, 2.835, -14.205], [-1.059, 2.786, -14.205], [-5.022, 5.382, -14.144], [-10.877, 5.39, -14.08], [-6.89, 6.754, -13.209], [-2.968, 4.029, -13.17], [-9.013, 4.016, -13.158], [-1.109, 6.547, -13.172], [-5.094, 1.477, -13.084], [-1.279, 0.912, -12.604], [-10.174, 7.318, -12.354], [-5.926, 4.09, -12.187], [-0.062, 3.933, -11.702], [-3.708, 7.684, -11.496], [-8.074, 7.604, -11.266], [-7.903, 3.912, -11.05], [-3.967, 3.846, -11.0], [-11.751, 0.113, -10.768], [-7.833, 1.802, -9.851], [-0.122, 5.769, -9.776], [-3.78, 1.758, -9.799], [-3.929, 5.912, -9.739], [-11.683, 2.243, -9.706], [-7.968, 5.848, -9.617], [-5.819, 1.89, -8.398], [-5.907, 5.874, -8.292], [-1.896, 1.98, -8.29], [-9.967, 5.878, -8.266], [-9.744, 1.97, -8.288], [-1.996, 5.884, -8.255], [-9.845, 7.862, -6.95], [-9.811, 3.923, -6.929], [-5.894, 7.845, -6.96], [-5.888, 3.872, -6.997], [-1.944, 7.868, -6.945], [-1.978, 3.924, -6.927], [-7.861, 7.862, -5.61], [-7.861, 3.931, -5.61], [-3.93, 7.862, -5.61], [-3.93, 3.931, -5.61], [0.0, 0.0, -5.61], [0.0, 3.931, -5.61], [-7.861, 1.965, -4.171], [-7.861, 5.896, -4.171], [-3.93, 1.965, -4.171], [-3.93, 5.896, -4.171], [-11.791, 1.965, -4.171], [-11.791, 5.896, -4.171], [-9.826, 1.965, -2.731], [-9.826, 5.896, -2.731], [-5.896, 1.965, -2.731], [-5.896, 5.896, -2.731], [-1.965, 1.965, -2.731], [-1.965, 5.896, -2.731], [-9.826, 7.862, -1.39], [-9.826, 3.931, -1.39], [-5.896, 7.862, -1.39], [-5.896, 3.931, -1.39], [-1.965, 7.862, -1.39], [-1.965, 3.931, -1.39], [-7.861, 7.862, -0.048], [-7.861, 3.931, -0.048], [-3.93, 7.862, -0.048], [-3.93, 3.931, -0.048], [0.0, 0.0, -0.048], [0.0, 3.931, -0.048], [-7.861, 1.965, 1.39], [-7.861, 5.896, 1.39], [-3.93, 1.965, 1.39], [-3.93, 5.896, 1.39], [-11.791, 1.965, 1.39], [-11.791, 5.896, 1.39], [-9.826, 1.965, 2.83], [-9.826, 5.896, 2.83], [-5.896, 1.965, 2.83], [-5.896, 5.896, 2.83], [-1.965, 1.965, 2.83], [-1.965, 5.896, 2.83], [-9.826, 7.862, 4.172], [-9.826, 3.931, 4.172], [-5.896, 7.862, 4.172], [-5.896, 3.931, 4.172], [-1.965, 7.862, 4.172], [-1.965, 3.931, 4.172], [-7.861, 7.862, 5.513], [-7.861, 3.931, 5.513], [-3.93, 7.862, 5.513], [-3.93, 3.931, 5.513], [0.0, 0.0, 5.513], [0.0, 3.931, 5.513], [-7.682, 1.97, 6.864], [-7.875, 5.793, 7.056], [-3.69, 1.956, 6.998], [-4.023, 5.878, 6.994], [-11.639, 2.072, 7.044], [-11.873, 5.884, 6.908], [-2.031, 6.116, 8.349], [-5.701, 1.782, 8.301], [-9.967, 5.578, 8.387], [-9.472, 2.222, 8.485], [-5.91, 5.474, 8.545], [-1.779, 2.28, 8.626], [-9.897, 7.76, 9.188], [-7.821, 0.625, 9.99], [-5.72, 7.467, 9.903], [-2.026, 0.074, 10.028], [-5.908, 3.322, 10.026], [-1.974, 4.635, 10.127], [-11.661, 1.197, 10.294], [-9.796, 4.102, 10.434], [-1.974, 2.515, 11.438], [-5.87, 5.312, 11.538], [-11.764, 5.173, 11.549], [-7.916, 2.743, 11.485], [-3.933, -0.012, 11.566], [-9.8, -0.071, 11.686], [-2.938, 5.203, 12.405], [-4.868, 2.617, 12.353], [-10.776, 2.599, 12.4], [-6.809, 0.005, 12.402], [-0.935, -0.082, 12.426], [-8.795, 5.287, 12.479], [-0.942, 3.792, 13.196], [-6.762, 3.892, 13.233], [-2.849, 1.213, 13.253], [-10.789, 6.43, 13.267], [-8.724, 1.264, 13.259], [-4.798, 6.467, 13.276], [-6.877, 2.049, 13.568], [-4.932, 4.629, 13.605], [-1.018, 1.977, 13.591], [-2.963, 7.239, 13.626], [-10.786, 4.641, 13.652], [-8.726, 7.302, 13.701], [-2.915, 3.263, 14.474], [-0.956, 5.853, 14.496], [-8.796, 3.285, 14.501], [-4.872, 0.66, 14.498], [-6.818, 5.91, 14.52], [-10.759, 0.629, 14.529], [-7.762, 0.671, 15.409], [-1.891, 0.619, 15.395], [-9.755, 5.891, 15.418], [-5.812, 3.264, 15.382], [-3.86, 5.873, 15.402], [-11.723, 3.242, 15.374], [-5.757, 7.141, 16.282], [-11.693, 7.108, 16.273], [-7.727, 4.518, 16.272], [-3.796, 1.886, 16.274], [-1.846, 4.483, 16.273], [-9.699, 1.894, 16.274], [-3.904, 0.053, 16.652], [-9.77, 0.072, 16.669], [-5.853, 5.303, 16.664], [-1.946, 2.666, 16.643], [-11.771, 5.287, 16.658], [-7.819, 2.707, 16.656], [-1.896, 6.54, 17.528], [-7.777, 6.558, 17.532], [-3.858, 3.928, 17.528], [-11.718, 1.302, 17.522], [-9.753, 3.936, 17.522], [-5.814, 1.319, 17.53], [-8.733, 1.315, 18.421], [-2.846, 1.292, 18.423], [-10.708, 6.541, 18.423], [-6.768, 3.93, 18.421], [-4.803, 6.543, 18.428], [-0.882, 3.909, 18.419], [-6.718, 7.798, 19.29], [-0.85, 7.782, 19.282], [-8.699, 5.174, 19.285], [-4.754, 2.556, 19.295], [-2.794, 5.162, 19.301], [-10.676, 2.552, 19.274], [-4.854, 0.724, 19.679], [-10.748, 0.728, 19.668], [-6.81, 5.976, 19.677], [-2.892, 3.336, 19.68], [-0.935, 5.95, 19.679], [-8.783, 3.359, 19.668], [-2.845, 7.204, 20.56], [-8.733, 7.214, 20.536], [-4.8, 4.598, 20.554], [-0.878, 1.959, 20.541], [-10.709, 4.593, 20.551], [-6.765, 1.974, 20.547]]}}, {"contact_face": "(110)", "contact_strains_percent": [7.0, -1.4], "area_angstrom2": 92.7, "formula": "As31B48Ga54P31Ta60", "electron_barrier_eV": 0.88, "hole_barrier_eV": 0.93, "interface_energy_J_per_m2": 1.69, "rough_electron_barriers_at_the_semiconductors_upper_and_lower_faces_from_the_field_in_its_middle_eV": [0.72, 1.03], "k_mesh": [6, 2, 1], "largest_force_eV_per_angstrom": 0.081, "relaxation_settled": true, "thickest_mixed_layer_angstrom": 0.0, "contact_atoms": 108, "contact_atoms_over_3.6_angstrom_from_the_semiconductors": 74, "structure_from_the_learned_potential": {"lattice_angstrom": [[3.93, 3.931, 0.0], [-11.791, 11.792, 0.0], [1.399, 0.832, 41.044]], "species": ["Ta", "Ta", "Ta", "Ta", "Ta", "Ta", "B", "B", "B", "B", "B", "B", "B", "B", "B", "B", "B", "B", "Ta", "Ta", "Ta", "Ta", "Ta", "Ta", "Ta", "Ta", "Ta", "Ta", "Ta", "Ta", "P", "P", "P", "P", "P", "P", "Ga", "Ga", "Ga", "Ga", "Ga", "Ga", "As", "As", "As", "As", "As", "As", "Ga", "Ga", "Ga", "Ga", "Ga", "Ga", "P", "P", "P", "P", "P", "P", "Ga", "Ga", "Ga", "Ga", "Ga", "Ga", "As", "As", "As", "As", "As", "As", "Ga", "Ga", "Ga", "Ga", "Ga", "Ga", "P", "P", "P", "P", "P", "P", "Ga", "Ga", "Ga", "Ga", "Ga", "Ga", "As", "As", "As", "As", "As", "As", "Ga", "Ga", "Ga", "Ga", "Ga", "Ga", "P", "P", "P", "P", "P", "P", "Ga", "Ga", "Ga", "Ga", "Ga", "Ga", "As", "As", "As", "As", "As", "As", "Ga", "Ga", "Ga", "Ga", "Ga", "Ga", "P", "P", "P", "P", "P", "P", "Ga", "Ga", "Ga", "Ga", "Ga", "Ga", "As", "As", "As", "As", "As", "As", "As", "P", "Ta", "Ta", "Ta", "Ta", "Ta", "Ta", "Ta", "Ta", "Ta", "Ta", "Ta", "Ta", "B", "B", "B", "B", "B", "B", "B", "B", "B", "B", "B", "B", "Ta", "Ta", "Ta", "Ta", "Ta", "Ta", "Ta", "Ta", "Ta", "Ta", "Ta", "Ta", "B", "B", "B", "B", "B", "B", "B", "B", "B", "B", "B", "B", "Ta", "Ta", "Ta", "Ta", "Ta", "Ta", "Ta", "Ta", "Ta", "Ta", "Ta", "Ta", "B", "B", "B", "B", "B", "B", "B", "B", "B", "B", "B", "B", "Ta", "Ta", "Ta", "Ta", "Ta", "Ta"], "cartesian_positions_angstrom": [[-8.058, 11.055, -16.869], [-4.784, 10.396, -16.845], [-11.308, 11.716, -16.839], [-5.429, 5.808, -16.788], [1.148, 4.515, -16.788], [-2.148, 5.17, -16.765], [-8.454, 8.718, -15.989], [-7.743, 13.306, -15.987], [0.807, 2.172, -15.947], [-5.166, 8.05, -15.934], [-1.885, 7.404, -15.9], [-2.529, 2.82, -15.896], [-6.213, 11.912, -15.614], [-9.464, 12.605, -15.602], [-6.857, 7.328, -15.534], [-0.918, 1.429, -15.512], [-3.617, 6.685, -15.465], [-0.289, 6.007, -15.437], [-6.635, 9.606, -14.801], [-3.328, 8.944, -14.731], [-0.649, 3.682, -14.709], [2.692, 3.023, -14.714], [-9.837, 10.217, -14.73], [-3.957, 4.332, -14.658], [-7.876, 12.165, -13.934], [-4.624, 11.524, -13.908], [0.736, 1.028, -13.875], [1.381, 5.622, -13.833], [-2.03, 6.325, -13.809], [-5.33, 7.025, -13.76], [-5.075, 9.354, -12.898], [1.048, 3.31, -12.845], [-1.69, 8.647, -12.722], [-2.198, 4.018, -12.636], [-6.009, 12.929, -12.41], [-9.679, 11.344, -12.355], [3.664, 4.039, -11.506], [-3.82, 7.646, -11.454], [-7.478, 7.706, -11.425], [-0.092, 7.945, -11.042], [-0.309, 3.904, -11.01], [-7.76, 11.867, -11.008], [-3.826, 9.708, -9.853], [-7.68, 9.725, -9.845], [-7.973, 13.934, -9.798], [-0.064, 5.914, -9.719], [-0.113, 1.88, -9.726], [-3.909, 5.95, -9.636], [-9.778, 9.848, -8.443], [-5.779, 9.812, -8.35], [1.908, 1.974, -8.306], [-1.993, 9.813, -8.285], [1.926, 5.877, -8.255], [-1.986, 5.892, -8.214], [-5.88, 11.811, -7.024], [-9.818, 11.778, -6.998], [-1.958, 7.864, -6.921], [-5.887, 7.864, -6.959], [1.934, 3.918, -6.938], [-1.97, 3.912, -6.93], [-7.861, 7.862, -5.61], [-7.861, 11.792, -5.61], [-3.93, 3.931, -5.61], [-3.93, 7.862, -5.61], [0.0, 0.0, -5.61], [0.0, 3.931, -5.61], [-7.861, 9.827, -4.171], [-7.861, 13.758, -4.171], [-3.93, 5.896, -4.171], [-3.93, 9.827, -4.171], [0.0, 1.965, -4.171], [0.0, 5.896, -4.171], [-5.896, 13.758, -2.731], [-9.826, 13.758, -2.731], [-1.965, 9.827, -2.731], [-5.896, 9.827, -2.731], [1.965, 5.896, -2.731], [-1.965, 5.896, -2.731], [-5.896, 11.792, -1.39], [-9.826, 11.792, -1.39], [-1.965, 7.862, -1.39], [-5.896, 7.862, -1.39], [1.965, 3.931, -1.39], [-1.965, 3.931, -1.39], [-7.861, 7.862, -0.048], [-7.861, 11.792, -0.048], [-3.93, 3.931, -0.048], [-3.93, 7.862, -0.048], [0.0, 0.0, -0.048], [0.0, 3.931, -0.048], [-7.861, 9.827, 1.39], [-7.861, 13.758, 1.39], [-3.93, 5.896, 1.39], [-3.93, 9.827, 1.39], [0.0, 1.965, 1.39], [0.0, 5.896, 1.39], [-5.896, 13.758, 2.83], [-9.826, 13.758, 2.83], [-1.965, 9.827, 2.83], [-5.896, 9.827, 2.83], [1.965, 5.896, 2.83], [-1.965, 5.896, 2.83], [-5.896, 11.792, 4.172], [-9.826, 11.792, 4.172], [-1.965, 7.862, 4.172], [-5.896, 7.862, 4.172], [1.965, 3.931, 4.172], [-1.965, 3.931, 4.172], [-7.861, 7.862, 5.513], [-7.861, 11.792, 5.513], [-3.93, 3.931, 5.513], [-3.93, 7.862, 5.513], [0.0, 0.0, 5.513], [0.0, 3.931, 5.513], [-7.912, 9.849, 6.972], [-7.893, 13.76, 7.015], [-3.892, 5.877, 6.907], [-3.973, 9.846, 6.91], [0.031, 1.96, 7.012], [0.053, 5.873, 6.962], [-5.896, 5.899, 8.23], [-1.93, 5.808, 8.332], [-5.927, 9.92, 8.349], [1.999, 5.853, 8.445], [-9.863, 9.869, 8.454], [1.962, 1.97, 8.531], [-2.003, 7.845, 9.514], [-5.858, 7.876, 9.52], [-1.973, 3.891, 9.786], [-5.889, 11.835, 9.824], [-9.889, 11.769, 9.925], [2.011, 3.957, 9.926], [-3.928, 7.857, 10.846], [-0.16, 7.993, 10.944], [-7.702, 7.726, 10.956], [-7.875, 11.712, 11.19], [-0.009, 4.008, 11.194], [-7.871, 15.713, 11.482], [-3.64, 9.684, 12.373], [-4.194, 6.037, 12.391], [-0.987, 6.015, 12.497], [-6.925, 9.662, 12.499], [0.315, 2.289, 13.082], [-8.12, 13.372, 13.083], [-2.69, 2.98, 13.138], [-5.035, 12.661, 13.315], [-7.863, 15.698, 14.259], [0.637, 4.587, 14.316], [-8.499, 11.059, 14.318], [-5.218, 10.43, 14.333], [-5.873, 5.865, 14.351], [-2.618, 5.27, 14.371], [-9.812, 13.716, 15.115], [-0.626, 7.175, 15.185], [-3.897, 7.818, 15.208], [-7.161, 8.454, 15.203], [-6.55, 13.065, 15.215], [-1.269, 2.563, 15.231], [2.277, 4.167, 15.954], [-10.211, 11.398, 15.945], [-6.928, 10.726, 16.001], [-0.983, 4.814, 16.022], [-3.626, 10.061, 16.029], [-4.276, 5.467, 16.045], [-7.981, 14.612, 16.378], [0.569, 3.464, 16.4], [-5.309, 9.312, 16.415], [-2.052, 8.667, 16.426], [-8.588, 9.974, 16.414], [-2.717, 4.096, 16.434], [-8.346, 12.234, 17.264], [0.185, 1.112, 17.271], [-2.422, 6.347, 17.301], [0.846, 5.693, 17.292], [-5.691, 6.993, 17.3], [-5.051, 11.574, 17.284], [-1.108, 3.711, 18.181], [2.161, 3.058, 18.147], [-0.447, 8.287, 18.192], [-6.997, 9.599, 18.16], [-3.718, 8.94, 18.18], [-6.359, 14.198, 18.14], [2.458, 5.296, 19.053], [-10.005, 12.516, 19.031], [-0.81, 5.948, 19.074], [-3.44, 11.19, 19.054], [-4.082, 6.597, 19.074], [-6.731, 11.856, 19.032], [-11.724, 11.804, 19.426], [-8.44, 11.137, 19.42], [0.732, 4.592, 19.451], [-5.802, 5.884, 19.458], [-2.535, 5.238, 19.464], [-5.151, 10.47, 19.438], [-8.152, 13.392, 20.288], [-4.875, 12.728, 20.292], [0.371, 2.256, 20.314], [-2.242, 7.483, 20.343], [1.031, 6.835, 20.34], [-5.522, 8.136, 20.321], [-0.928, 4.846, 21.224], [2.344, 4.199, 21.199], [-4.199, 5.492, 21.22], [-6.829, 10.742, 21.17], [-3.547, 10.08, 21.196], [-10.106, 11.405, 21.17], [-1.287, 2.512, 22.092], [-9.811, 13.654, 22.06], [-0.633, 7.088, 22.105], [-7.204, 8.406, 22.048], [-3.915, 7.738, 22.087], [-6.546, 12.998, 22.036], [0.259, 1.154, 22.457], [-8.264, 12.288, 22.425], [0.917, 5.732, 22.493], [-5.626, 7.021, 22.466], [-2.355, 6.373, 22.496], [-4.984, 11.621, 22.429], [-7.96, 14.538, 23.314], [-8.632, 9.944, 23.3], [0.561, 3.392, 23.365], [-2.078, 8.621, 23.372], [-2.724, 4.038, 23.393], [-5.357, 9.273, 23.327]]}, "structure_relaxed_in_r2scan": {"lattice_angstrom": [[3.93, 3.931, 0.0], [-11.791, 11.792, 0.0], [1.432, 0.836, 41.031]], "species": ["Ta", "Ta", "Ta", "Ta", "Ta", "Ta", "B", "B", "B", "B", "B", "B", "B", "B", "B", "B", "B", "B", "Ta", "Ta", "Ta", "Ta", "Ta", "Ta", "Ta", "Ta", "Ta", "Ta", "Ta", "Ta", "P", "P", "P", "P", "P", "P", "Ga", "Ga", "Ga", "Ga", "Ga", "Ga", "As", "As", "As", "As", "As", "As", "Ga", "Ga", "Ga", "Ga", "Ga", "Ga", "P", "P", "P", "P", "P", "P", "Ga", "Ga", "Ga", "Ga", "Ga", "Ga", "As", "As", "As", "As", "As", "As", "Ga", "Ga", "Ga", "Ga", "Ga", "Ga", "P", "P", "P", "P", "P", "P", "Ga", "Ga", "Ga", "Ga", "Ga", "Ga", "As", "As", "As", "As", "As", "As", "Ga", "Ga", "Ga", "Ga", "Ga", "Ga", "P", "P", "P", "P", "P", "P", "Ga", "Ga", "Ga", "Ga", "Ga", "Ga", "As", "As", "As", "As", "As", "As", "Ga", "Ga", "Ga", "Ga", "Ga", "Ga", "P", "P", "P", "P", "P", "P", "Ga", "Ga", "Ga", "Ga", "Ga", "Ga", "As", "As", "As", "As", "As", "As", "As", "P", "Ta", "Ta", "Ta", "Ta", "Ta", "Ta", "Ta", "Ta", "Ta", "Ta", "Ta", "Ta", "B", "B", "B", "B", "B", "B", "B", "B", "B", "B", "B", "B", "Ta", "Ta", "Ta", "Ta", "Ta", "Ta", "Ta", "Ta", "Ta", "Ta", "Ta", "Ta", "B", "B", "B", "B", "B", "B", "B", "B", "B", "B", "B", "B", "Ta", "Ta", "Ta", "Ta", "Ta", "Ta", "Ta", "Ta", "Ta", "Ta", "Ta", "Ta", "B", "B", "B", "B", "B", "B", "B", "B", "B", "B", "B", "B", "Ta", "Ta", "Ta", "Ta", "Ta", "Ta"], "cartesian_positions_angstrom": [[-8.065, 11.037, -16.87], [-4.783, 10.372, -16.825], [-11.316, 11.7, -16.83], [-5.423, 5.781, -16.748], [1.147, 4.495, -16.765], [-2.145, 5.14, -16.739], [-8.486, 8.705, -15.994], [-7.769, 13.287, -16.013], [0.78, 2.157, -15.962], [-5.191, 8.039, -15.919], [-1.9, 7.383, -15.886], [-2.541, 2.781, -15.891], [-6.213, 11.898, -15.629], [-9.459, 12.592, -15.623], [-6.854, 7.309, -15.518], [-0.92, 1.431, -15.504], [-3.608, 6.67, -15.438], [-0.285, 5.997, -15.416], [-6.651, 9.611, -14.816], [-3.344, 8.94, -14.71], [-0.667, 3.684, -14.716], [2.673, 3.014, -14.773], [-9.869, 10.205, -14.753], [-3.969, 4.33, -14.686], [-7.883, 12.144, -13.952], [-4.626, 11.489, -13.888], [0.747, 1.052, -13.868], [1.419, 5.577, -13.808], [-2.049, 6.295, -13.773], [-5.354, 7.008, -13.711], [-5.109, 9.333, -12.906], [1.05, 3.29, -12.864], [-1.67, 8.584, -12.736], [-2.204, 3.96, -12.6], [-6.037, 12.898, -12.433], [-9.665, 11.34, -12.397], [3.755, 4.149, -11.444], [-3.851, 7.614, -11.446], [-7.49, 7.69, -11.408], [-0.081, 7.96, -11.034], [-0.297, 3.939, -11.031], [-7.782, 11.862, -11.034], [-3.832, 9.69, -9.839], [-7.711, 9.728, -9.841], [-7.96, 13.944, -9.809], [-0.056, 5.937, -9.701], [-0.072, 1.95, -9.659], [-3.908, 5.953, -9.607], [-9.789, 9.85, -8.429], [-5.804, 9.807, -8.346], [1.952, 2.001, -8.276], [-2.004, 9.814, -8.269], [1.932, 5.899, -8.241], [-1.968, 5.909, -8.202], [-5.881, 11.808, -7.013], [-9.816, 11.787, -6.99], [-1.958, 7.873, -6.907], [-5.89, 7.866, -6.95], [1.944, 3.941, -6.922], [-1.971, 3.928, -6.918], [-7.861, 7.862, -5.61], [-7.861, 11.792, -5.61], [-3.93, 3.931, -5.61], [-3.93, 7.862, -5.61], [0.0, 0.0, -5.61], [0.0, 3.931, -5.61], [-7.861, 9.827, -4.171], [-7.861, 13.758, -4.171], [-3.93, 5.896, -4.171], [-3.93, 9.827, -4.171], [0.0, 1.965, -4.171], [0.0, 5.896, -4.171], [-5.896, 13.758, -2.731], [-9.826, 13.758, -2.731], [-1.965, 9.827, -2.731], [-5.896, 9.827, -2.731], [1.965, 5.896, -2.731], [-1.965, 5.896, -2.731], [-5.896, 11.792, -1.39], [-9.826, 11.792, -1.39], [-1.965, 7.862, -1.39], [-5.896, 7.862, -1.39], [1.965, 3.931, -1.39], [-1.965, 3.931, -1.39], [-7.861, 7.862, -0.048], [-7.861, 11.792, -0.048], [-3.93, 3.931, -0.048], [-3.93, 7.862, -0.048], [0.0, 0.0, -0.048], [0.0, 3.931, -0.048], [-7.861, 9.827, 1.39], [-7.861, 13.758, 1.39], [-3.93, 5.896, 1.39], [-3.93, 9.827, 1.39], [0.0, 1.965, 1.39], [0.0, 5.896, 1.39], [-5.896, 13.758, 2.83], [-9.826, 13.758, 2.83], [-1.965, 9.827, 2.83], [-5.896, 9.827, 2.83], [1.965, 5.896, 2.83], [-1.965, 5.896, 2.83], [-5.896, 11.792, 4.172], [-9.826, 11.792, 4.172], [-1.965, 7.862, 4.172], [-5.896, 7.862, 4.172], [1.965, 3.931, 4.172], [-1.965, 3.931, 4.172], [-7.861, 7.862, 5.513], [-7.861, 11.792, 5.513], [-3.93, 3.931, 5.513], [-3.93, 7.862, 5.513], [0.0, 0.0, 5.513], [0.0, 3.931, 5.513], [-7.91, 9.847, 6.962], [-7.889, 13.76, 7.002], [-3.917, 5.878, 6.901], [-3.976, 9.845, 6.908], [0.025, 1.957, 6.996], [0.032, 5.873, 6.947], [-5.912, 5.898, 8.252], [-1.956, 5.798, 8.323], [-5.93, 9.912, 8.356], [1.98, 5.831, 8.416], [-9.859, 9.87, 8.447], [1.963, 1.955, 8.518], [-2.043, 7.827, 9.508], [-5.871, 7.878, 9.54], [-2.007, 3.861, 9.74], [-5.894, 11.841, 9.801], [-9.881, 11.774, 9.916], [2.007, 3.938, 9.897], [-3.947, 7.84, 10.892], [-0.183, 7.945, 10.902], [-7.729, 7.737, 10.967], [-7.87, 11.718, 11.204], [-0.026, 3.95, 11.138], [-7.872, 15.739, 11.442], [-3.652, 9.703, 12.386], [-4.196, 5.952, 12.359], [-0.943, 5.914, 12.455], [-6.912, 9.716, 12.516], [0.316, 2.336, 13.1], [-8.119, 13.364, 13.118], [-2.703, 3.035, 13.161], [-5.004, 12.648, 13.334], [-7.901, 15.723, 14.212], [0.609, 4.629, 14.34], [-8.498, 11.066, 14.329], [-5.203, 10.412, 14.357], [-5.865, 5.898, 14.358], [-2.635, 5.316, 14.37], [-9.809, 13.721, 15.16], [-0.622, 7.186, 15.223], [-3.862, 7.812, 15.258], [-7.13, 8.451, 15.24], [-6.514, 13.078, 15.255], [-1.276, 2.561, 15.247], [2.266, 4.174, 15.967], [-10.244, 11.435, 15.928], [-6.945, 10.758, 16.012], [-0.993, 4.826, 16.036], [-3.614, 10.063, 16.059], [-4.264, 5.48, 16.071], [-7.975, 14.632, 16.378], [0.564, 3.486, 16.424], [-5.242, 9.287, 16.457], [-2.025, 8.683, 16.459], [-8.54, 9.966, 16.442], [-2.714, 4.12, 16.458], [-8.361, 12.254, 17.258], [0.17, 1.13, 17.252], [-2.412, 6.362, 17.315], [0.842, 5.71, 17.288], [-5.677, 7.002, 17.319], [-5.042, 11.574, 17.286], [-1.096, 3.715, 18.214], [2.174, 3.063, 18.172], [-0.422, 8.289, 18.229], [-6.964, 9.604, 18.193], [-3.681, 8.938, 18.226], [-6.339, 14.205, 18.164], [2.437, 5.308, 19.055], [-10.04, 12.542, 19.024], [-0.818, 5.951, 19.084], [-3.443, 11.196, 19.061], [-4.087, 6.604, 19.088], [-6.76, 11.877, 19.028], [-11.702, 11.806, 19.422], [-8.401, 11.126, 19.427], [0.757, 4.593, 19.462], [-5.751, 5.878, 19.488], [-2.493, 5.234, 19.486], [-5.094, 10.45, 19.463], [-8.16, 13.398, 20.263], [-4.874, 12.732, 20.274], [0.363, 2.263, 20.292], [-2.232, 7.485, 20.34], [1.031, 6.841, 20.332], [-5.509, 8.14, 20.317], [-0.899, 4.836, 21.248], [2.366, 4.195, 21.214], [-4.162, 5.482, 21.253], [-6.8, 10.735, 21.179], [-3.513, 10.069, 21.224], [-10.086, 11.404, 21.173], [-1.295, 2.511, 22.089], [-9.831, 13.66, 22.045], [-0.631, 7.086, 22.109], [-7.215, 8.416, 22.036], [-3.918, 7.744, 22.091], [-6.57, 13.011, 22.013], [0.298, 1.145, 22.448], [-8.228, 12.279, 22.414], [0.961, 5.719, 22.496], [-5.567, 6.998, 22.482], [-2.301, 6.355, 22.505], [-4.935, 11.604, 22.434], [-7.957, 14.536, 23.279], [-8.628, 9.941, 23.265], [0.566, 3.392, 23.339], [-2.062, 8.608, 23.361], [-2.713, 4.031, 23.377], [-5.349, 9.269, 23.297]]}}, {"contact_face": "(010)", "contact_strains_percent": [-1.5, -5.2], "area_angstrom2": 77.2, "formula": "As25B47Ga45P27Ta48", "electron_barrier_eV": 1.09, "hole_barrier_eV": 0.72, "interface_energy_J_per_m2": 1.8, "rough_electron_barriers_at_the_semiconductors_upper_and_lower_faces_from_the_field_in_its_middle_eV": [0.94, 1.23], "k_mesh": [4, 4, 1], "largest_force_eV_per_angstrom": 0.058, "relaxation_settled": true, "thickest_mixed_layer_angstrom": 0.0, "contact_atoms": 95, "contact_atoms_over_3.6_angstrom_from_the_semiconductors": 59, "structure_from_the_learned_potential": {"lattice_angstrom": [[-7.861, 3.931, 0.0], [-3.93, -7.861, 0.0], [-2.046, 2.58, 40.332]], "species": ["Ta", "Ta", "Ta", "Ta", "Ta", "Ta", "Ta", "Ta", "B", "B", "B", "B", "B", "B", "B", "B", "B", "B", "B", "B", "B", "B", "B", "Ta", "Ta", "Ta", "Ta", "Ta", "Ta", "Ta", "Ta", "P", "P", "P", "P", "P", "P", "Ga", "Ga", "Ga", "Ga", "Ga", "As", "As", "As", "As", "As", "Ga", "Ga", "Ga", "Ga", "Ga", "P", "P", "P", "P", "P", "Ga", "Ga", "Ga", "Ga", "Ga", "As", "As", "As", "As", "As", "Ga", "Ga", "Ga", "Ga", "Ga", "P", "P", "P", "P", "P", "Ga", "Ga", "Ga", "Ga", "Ga", "As", "As", "As", "As", "As", "Ga", "Ga", "Ga", "Ga", "Ga", "P", "P", "P", "P", "P", "Ga", "Ga", "Ga", "Ga", "Ga", "As", "As", "As", "As", "As", "Ga", "Ga", "Ga", "Ga", "Ga", "P", "P", "P", "P", "P", "Ga", "Ga", "Ga", "Ga", "Ga", "As", "As", "As", "As", "As", "P", "Ta", "Ta", "Ta", "Ta", "Ta", "Ta", "Ta", "Ta", "B", "B", "B", "B", "B", "B", "B", "B", "B", "B", "B", "B", "B", "B", "B", "B", "Ta", "Ta", "Ta", "Ta", "Ta", "Ta", "Ta", "Ta", "Ta", "Ta", "Ta", "Ta", "Ta", "Ta", "Ta", "Ta", "B", "B", "B", "B", "B", "B", "B", "B", "B", "B", "B", "B", "B", "B", "B", "B", "Ta", "Ta", "Ta", "Ta", "Ta", "Ta", "Ta", "Ta"], "cartesian_positions_angstrom": [[-3.428, -3.455, -16.853], [-4.42, -0.478, -16.852], [-8.354, 1.46, -16.85], [-1.481, 0.484, -16.849], [-6.367, -4.416, -16.85], [-7.354, -1.463, -16.85], [-10.297, -2.499, -16.81], [-5.411, 2.497, -16.81], [-7.417, 3.41, -16.063], [-2.466, -1.486, -16.066], [-5.382, -2.448, -16.066], [-8.29, -3.411, -16.062], [-9.328, -0.508, -16.058], [-6.378, 0.505, -16.058], [-4.415, -5.42, -16.059], [-3.432, 1.487, -16.058], [-0.985, -1.01, -15.136], [-6.861, -2.923, -15.137], [-5.889, -5.897, -15.122], [-2.952, -4.973, -15.113], [-4.896, 1.04, -15.112], [-7.854, -0.001, -15.108], [-3.924, -1.967, -15.096], [-3.92, -6.931, -14.254], [-7.854, -4.862, -14.254], [-2.962, -0.015, -14.248], [-4.886, -3.919, -14.248], [-1.976, -3.01, -14.242], [-5.871, -0.922, -14.239], [-6.848, 1.935, -14.199], [-8.857, -1.936, -14.198], [-5.89, -5.899, -13.045], [-1.075, -1.066, -12.964], [-6.774, -2.868, -12.963], [-9.82, -3.931, -12.829], [-6.191, 0.496, -12.227], [-9.531, -0.496, -12.228], [-3.873, -3.92, -11.555], [-3.988, -0.02, -11.563], [-8.015, -3.889, -11.091], [-11.625, -3.975, -11.092], [-7.862, -0.003, -10.787], [-3.931, -1.966, -9.955], [-3.899, 1.876, -9.857], [-3.961, -5.814, -9.851], [-7.864, -2.027, -9.54], [-7.859, 2.022, -9.542], [-5.896, -5.899, -8.361], [-2.083, -1.907, -8.323], [-5.778, -2.026, -8.323], [-9.922, -1.958, -8.273], [-5.799, 1.956, -8.278], [-9.826, -3.934, -6.94], [-1.992, -3.897, -6.97], [-5.869, -3.964, -6.959], [-5.868, -0.036, -6.971], [-1.994, 0.029, -6.958], [-7.861, -3.931, -5.61], [-7.861, 0.0, -5.61], [-3.93, -3.931, -5.61], [-3.93, 0.0, -5.61], [0.0, 0.0, -5.61], [-7.861, -1.965, -4.171], [-7.861, 1.965, -4.171], [-3.93, -1.965, -4.171], [-3.93, 1.965, -4.171], [-3.93, -5.896, -4.171], [-9.826, -1.965, -2.731], [-1.965, -1.965, -2.731], [-5.896, -1.965, -2.731], [-5.896, 1.965, -2.731], [-5.896, -5.896, -2.731], [-9.826, -3.931, -1.39], [-1.965, -3.931, -1.39], [-5.896, -3.931, -1.39], [-5.896, 0.0, -1.39], [-1.965, 0.0, -1.39], [-7.861, -3.931, -0.048], [-7.861, 0.0, -0.048], [-3.93, -3.931, -0.048], [-3.93, 0.0, -0.048], [0.0, 0.0, -0.048], [-7.861, -1.965, 1.39], [-7.861, 1.965, 1.39], [-3.93, -1.965, 1.39], [-3.93, 1.965, 1.39], [-3.93, -5.896, 1.39], [-9.826, -1.965, 2.83], [-1.965, -1.965, 2.83], [-5.896, -1.965, 2.83], [-5.896, 1.965, 2.83], [-5.896, -5.896, 2.83], [-9.826, -3.931, 4.172], [-1.965, -3.931, 4.172], [-5.896, -3.931, 4.172], [-5.896, 0.0, 4.172], [-1.965, 0.0, 4.172], [-7.861, -3.931, 5.513], [-7.861, 0.0, 5.513], [-3.93, -3.931, 5.513], [-3.93, 0.0, 5.513], [0.0, 0.0, 5.513], [-7.903, -1.977, 6.947], [-7.836, 1.973, 6.983], [-3.928, -1.979, 6.937], [-3.926, 1.992, 6.946], [-3.913, -5.91, 6.97], [-5.919, -2.008, 8.322], [-5.896, -5.876, 8.372], [-1.972, -2.007, 8.38], [-5.851, 2.068, 8.429], [-9.828, -2.014, 8.454], [-5.883, -0.003, 9.574], [-1.975, -0.01, 9.678], [-5.919, -3.931, 9.738], [-1.997, -3.971, 9.772], [-9.751, -3.886, 9.944], [-3.962, -0.175, 10.924], [-7.805, 0.105, 10.924], [-4.008, -7.797, 11.12], [-3.987, -3.975, 11.118], [-7.649, -3.809, 11.436], [-7.986, 1.936, 12.433], [-7.16, -1.589, 12.446], [-4.874, -5.877, 12.584], [-3.61, -2.034, 12.781], [-4.467, 1.102, 12.954], [-9.45, -3.728, 13.406], [-5.47, -0.899, 14.508], [-7.434, -4.834, 14.534], [-1.56, -2.76, 14.534], [-6.448, 2.073, 14.55], [-2.552, 0.134, 14.564], [-4.491, -3.851, 14.566], [-8.41, -1.834, 14.646], [-3.53, -6.731, 14.653], [-2.532, -4.772, 15.421], [-6.455, -2.855, 15.424], [-7.444, 0.133, 15.432], [-0.566, -0.843, 15.445], [-9.4, -3.82, 15.489], [-3.514, -1.838, 15.493], [-4.496, 1.091, 15.513], [-5.505, -5.779, 15.514], [-4.989, -2.342, 16.373], [-5.969, 0.599, 16.384], [-2.042, -1.342, 16.399], [-7.926, -3.338, 16.4], [-8.925, -0.343, 16.403], [-10.879, -4.314, 16.415], [-6.957, -6.274, 16.42], [-4.012, -5.274, 16.431], [-6.946, -1.353, 17.185], [-7.934, 1.596, 17.191], [-3.026, -3.311, 17.202], [-4.01, -0.377, 17.212], [-5.971, -4.298, 17.21], [-8.913, -5.292, 17.21], [-9.899, -2.329, 17.207], [-4.993, -7.254, 17.214], [-8.915, -0.368, 19.054], [-4.989, -2.338, 19.066], [-4.004, -5.282, 19.058], [-10.884, -4.3, 19.057], [-7.935, -3.317, 19.057], [-6.954, -6.268, 19.068], [-2.04, -1.354, 19.063], [-5.973, 0.611, 19.064], [-9.9, -2.334, 19.839], [-5.969, -4.302, 19.842], [-4.986, -7.248, 19.841], [-7.934, 1.598, 19.838], [-8.919, -5.281, 19.841], [-4.005, -0.374, 19.844], [-3.021, -3.32, 19.84], [-6.952, -1.356, 19.841], [-8.424, -1.843, 20.853], [-4.495, -3.815, 20.857], [-3.514, -6.752, 20.855], [-6.463, 2.092, 20.856], [-7.447, -4.79, 20.857], [-2.533, 0.118, 20.86], [-1.545, -2.824, 20.855], [-5.478, -0.866, 20.859], [-9.414, -3.8, 21.64], [-5.482, -5.775, 21.638], [-0.563, -0.852, 21.637], [-7.44, 0.124, 21.63], [-4.501, 1.103, 21.632], [-3.515, -1.854, 21.637], [-2.525, -4.791, 21.635], [-6.457, -2.834, 21.641]]}, "structure_relaxed_in_r2scan": {"lattice_angstrom": [[-7.861, 3.931, 0.0], [-3.93, -7.861, 0.0], [-1.885, 2.503, 40.51]], "species": ["Ta", "Ta", "Ta", "Ta", "Ta", "Ta", "Ta", "Ta", "B", "B", "B", "B", "B", "B", "B", "B", "B", "B", "B", "B", "B", "B", "B", "Ta", "Ta", "Ta", "Ta", "Ta", "Ta", "Ta", "Ta", "P", "P", "P", "P", "P", "P", "Ga", "Ga", "Ga", "Ga", "Ga", "As", "As", "As", "As", "As", "Ga", "Ga", "Ga", "Ga", "Ga", "P", "P", "P", "P", "P", "Ga", "Ga", "Ga", "Ga", "Ga", "As", "As", "As", "As", "As", "Ga", "Ga", "Ga", "Ga", "Ga", "P", "P", "P", "P", "P", "Ga", "Ga", "Ga", "Ga", "Ga", "As", "As", "As", "As", "As", "Ga", "Ga", "Ga", "Ga", "Ga", "P", "P", "P", "P", "P", "Ga", "Ga", "Ga", "Ga", "Ga", "As", "As", "As", "As", "As", "Ga", "Ga", "Ga", "Ga", "Ga", "P", "P", "P", "P", "P", "Ga", "Ga", "Ga", "Ga", "Ga", "As", "As", "As", "As", "As", "P", "Ta", "Ta", "Ta", "Ta", "Ta", "Ta", "Ta", "Ta", "B", "B", "B", "B", "B", "B", "B", "B", "B", "B", "B", "B", "B", "B", "B", "B", "Ta", "Ta", "Ta", "Ta", "Ta", "Ta", "Ta", "Ta", "Ta", "Ta", "Ta", "Ta", "Ta", "Ta", "Ta", "Ta", "B", "B", "B", "B", "B", "B", "B", "B", "B", "B", "B", "B", "B", "B", "B", "B", "Ta", "Ta", "Ta", "Ta", "Ta", "Ta", "Ta", "Ta"], "cartesian_positions_angstrom": [[-3.421, -3.455, -16.858], [-4.409, -0.457, -16.856], [-8.347, 1.471, -16.873], [-1.469, 0.495, -16.862], [-6.359, -4.405, -16.861], [-7.342, -1.453, -16.873], [-10.283, -2.484, -16.817], [-5.406, 2.503, -16.82], [-7.391, 3.431, -16.049], [-2.463, -1.475, -16.079], [-5.366, -2.434, -16.078], [-8.298, -3.412, -16.041], [-9.316, -0.497, -16.048], [-6.373, 0.516, -16.046], [-4.403, -5.413, -16.038], [-3.424, 1.503, -16.038], [-0.984, -1.008, -15.166], [-6.841, -2.9, -15.165], [-5.878, -5.887, -15.112], [-2.94, -4.962, -15.095], [-4.888, 1.053, -15.093], [-7.844, 0.009, -15.119], [-3.912, -1.956, -15.101], [-3.918, -6.933, -14.228], [-7.832, -4.84, -14.224], [-2.92, -0.024, -14.232], [-4.906, -3.886, -14.233], [-1.96, -2.987, -14.247], [-5.87, -0.922, -14.24], [-6.873, 1.953, -14.218], [-8.819, -1.93, -14.218], [-5.875, -5.888, -13.016], [-1.072, -1.093, -12.89], [-6.759, -2.822, -12.889], [-9.808, -3.923, -12.865], [-6.18, 0.552, -12.226], [-9.552, -0.534, -12.228], [-3.88, -3.91, -11.539], [-3.982, -0.024, -11.568], [-7.978, -3.899, -11.08], [-11.652, -3.962, -11.077], [-7.865, 0.005, -10.807], [-3.93, -1.96, -9.942], [-3.896, 1.87, -9.842], [-3.964, -5.808, -9.833], [-7.873, -2.02, -9.534], [-7.846, 2.024, -9.529], [-5.898, -5.899, -8.336], [-2.076, -1.905, -8.313], [-5.785, -2.023, -8.313], [-9.917, -1.948, -8.26], [-5.799, 1.946, -8.261], [-9.825, -3.932, -6.939], [-1.99, -3.892, -6.959], [-5.875, -3.959, -6.95], [-5.87, -0.039, -6.958], [-1.987, 0.028, -6.948], [-7.861, -3.931, -5.61], [-7.861, 0.0, -5.61], [-3.93, -3.931, -5.61], [-3.93, 0.0, -5.61], [0.0, 0.0, -5.61], [-7.861, -1.965, -4.171], [-7.861, 1.965, -4.171], [-3.93, -1.965, -4.171], [-3.93, 1.965, -4.171], [-3.93, -5.896, -4.171], [-9.826, -1.965, -2.731], [-1.965, -1.965, -2.731], [-5.896, -1.965, -2.731], [-5.896, 1.965, -2.731], [-5.896, -5.896, -2.731], [-9.826, -3.931, -1.39], [-1.965, -3.931, -1.39], [-5.896, -3.931, -1.39], [-5.896, 0.0, -1.39], [-1.965, 0.0, -1.39], [-7.861, -3.931, -0.048], [-7.861, 0.0, -0.048], [-3.93, -3.931, -0.048], [-3.93, 0.0, -0.048], [0.0, 0.0, -0.048], [-7.861, -1.965, 1.39], [-7.861, 1.965, 1.39], [-3.93, -1.965, 1.39], [-3.93, 1.965, 1.39], [-3.93, -5.896, 1.39], [-9.826, -1.965, 2.83], [-1.965, -1.965, 2.83], [-5.896, -1.965, 2.83], [-5.896, 1.965, 2.83], [-5.896, -5.896, 2.83], [-9.826, -3.931, 4.172], [-1.965, -3.931, 4.172], [-5.896, -3.931, 4.172], [-5.896, 0.0, 4.172], [-1.965, 0.0, 4.172], [-7.861, -3.931, 5.513], [-7.861, 0.0, 5.513], [-3.93, -3.931, 5.513], [-3.93, 0.0, 5.513], [0.0, 0.0, 5.513], [-7.886, -1.972, 6.946], [-7.864, 1.966, 6.973], [-3.934, -1.978, 6.956], [-3.925, 1.986, 6.944], [-3.95, -5.891, 6.958], [-5.921, -2.005, 8.366], [-5.918, -5.879, 8.409], [-1.981, -2.006, 8.414], [-5.871, 2.045, 8.386], [-9.852, -1.961, 8.387], [-5.878, 0.012, 9.605], [-1.98, -0.011, 9.727], [-5.946, -3.939, 9.802], [-1.978, -3.973, 9.791], [-9.86, -3.855, 9.796], [-3.963, -0.171, 10.983], [-7.786, 0.133, 10.986], [-4.016, -7.8, 11.159], [-3.971, -4.012, 11.169], [-7.9, -3.594, 11.216], [-7.813, 1.975, 12.525], [-7.116, -1.571, 12.508], [-4.85, -5.882, 12.812], [-3.461, -2.144, 12.86], [-4.341, 0.987, 13.1], [-9.14, -3.78, 13.347], [-5.281, -0.963, 14.64], [-7.291, -4.897, 14.712], [-1.408, -2.823, 14.634], [-6.251, 2.051, 14.676], [-2.384, 0.09, 14.695], [-4.294, -3.903, 14.694], [-8.241, -1.942, 14.765], [-3.292, -6.818, 14.738], [-2.337, -4.844, 15.525], [-6.274, -2.931, 15.547], [-7.255, 0.073, 15.54], [-0.391, -0.9, 15.537], [-9.226, -3.887, 15.665], [-3.341, -1.892, 15.624], [-4.329, 1.035, 15.664], [-5.31, -5.849, 15.617], [-4.816, -2.408, 16.508], [-5.796, 0.545, 16.513], [-1.866, -1.405, 16.51], [-7.751, -3.401, 16.554], [-8.74, -0.413, 16.488], [-10.705, -4.37, 16.546], [-6.786, -6.338, 16.556], [-3.821, -5.349, 16.529], [-6.772, -1.415, 17.323], [-7.762, 1.538, 17.317], [-2.845, -3.383, 17.334], [-3.834, -0.446, 17.365], [-5.792, -4.368, 17.348], [-8.748, -5.353, 17.383], [-9.725, -2.39, 17.36], [-4.814, -7.318, 17.346], [-8.738, -0.434, 19.198], [-4.814, -2.403, 19.204], [-3.833, -5.348, 19.201], [-10.712, -4.365, 19.208], [-7.76, -3.38, 19.213], [-6.782, -6.33, 19.211], [-1.864, -1.417, 19.2], [-5.802, 0.546, 19.212], [-9.728, -2.396, 19.994], [-5.796, -4.366, 19.995], [-4.815, -7.31, 19.992], [-7.765, 1.532, 19.996], [-8.75, -5.344, 20.0], [-3.831, -0.44, 19.998], [-2.849, -3.386, 19.988], [-6.777, -1.421, 19.998], [-8.248, -1.906, 21.01], [-4.321, -3.885, 21.005], [-3.342, -6.809, 21.006], [-6.292, 2.027, 21.008], [-7.277, -4.858, 21.011], [-2.362, 0.052, 21.006], [-1.372, -2.887, 21.005], [-5.308, -0.935, 21.006], [-9.244, -3.859, 21.808], [-5.311, -5.84, 21.794], [-0.389, -0.911, 21.795], [-7.265, 0.058, 21.792], [-4.332, 1.036, 21.793], [-3.345, -1.924, 21.799], [-2.352, -4.854, 21.787], [-6.282, -2.905, 21.806]]}}, {"contact_face": "(110)", "contact_strains_percent": [6.9, -1.3], "area_angstrom2": 77.2, "formula": "As25B40Ga45P27Ta51", "electron_barrier_eV": 0.95, "hole_barrier_eV": 0.85, "interface_energy_J_per_m2": 1.79, "rough_electron_barriers_at_the_semiconductors_upper_and_lower_faces_from_the_field_in_its_middle_eV": [1.05, 0.86], "k_mesh": [6, 2, 1], "largest_force_eV_per_angstrom": 0.028, "relaxation_settled": true, "thickest_mixed_layer_angstrom": 0.8, "contact_atoms": 91, "contact_atoms_over_3.6_angstrom_from_the_semiconductors": 62, "structure_from_the_learned_potential": {"lattice_angstrom": [[3.93, 3.931, 0.0], [-11.791, 7.861, 0.0], [0.431, 1.247, 41.413]], "species": ["Ta", "Ta", "Ta", "Ta", "Ta", "B", "B", "B", "B", "B", "B", "B", "B", "B", "B", "Ta", "Ta", "Ta", "Ta", "Ta", "Ta", "Ta", "Ta", "Ta", "Ta", "P", "P", "P", "P", "P", "P", "Ga", "Ga", "Ga", "Ga", "Ga", "As", "As", "As", "As", "As", "Ga", "Ga", "Ga", "Ga", "Ga", "P", "P", "P", "P", "P", "Ga", "Ga", "Ga", "Ga", "Ga", "As", "As", "As", "As", "As", "Ga", "Ga", "Ga", "Ga", "Ga", "P", "P", "P", "P", "P", "Ga", "Ga", "Ga", "Ga", "Ga", "As", "As", "As", "As", "As", "Ga", "Ga", "Ga", "Ga", "Ga", "P", "P", "P", "P", "P", "Ga", "Ga", "Ga", "Ga", "Ga", "As", "As", "As", "As", "As", "Ga", "Ga", "Ga", "Ga", "Ga", "P", "P", "P", "P", "P", "Ga", "Ga", "Ga", "Ga", "Ga", "As", "As", "Ta", "As", "As", "As", "P", "Ta", "Ta", "Ta", "Ta", "Ta", "Ta", "Ta", "Ta", "Ta", "Ta", "B", "B", "B", "B", "B", "B", "B", "B", "B", "B", "Ta", "Ta", "Ta", "Ta", "Ta", "Ta", "Ta", "Ta", "Ta", "Ta", "B", "B", "B", "B", "B", "B", "B", "B", "B", "B", "Ta", "Ta", "Ta", "Ta", "Ta", "Ta", "Ta", "Ta", "Ta", "Ta", "B", "B", "B", "B", "B", "B", "B", "B", "B", "B", "Ta", "Ta", "Ta", "Ta", "Ta"], "cartesian_positions_angstrom": [[-1.826, 6.829, -17.161], [-7.34, 9.158, -17.157], [-0.277, 0.513, -17.153], [-1.055, 3.663, -17.148], [-6.545, 6.035, -17.15], [-4.253, 6.421, -16.289], [-3.497, 3.242, -16.273], [-5.05, 9.556, -16.271], [-9.799, 8.728, -16.265], [1.21, 4.022, -16.258], [-10.434, 7.063, -15.894], [-5.664, 7.858, -15.898], [-4.868, 4.698, -15.884], [0.574, 2.346, -15.874], [-0.196, 5.478, -15.845], [-8.924, 10.53, -15.104], [-2.582, 5.07, -15.103], [-3.386, 8.255, -15.069], [-8.168, 7.449, -15.035], [-1.861, 1.902, -14.993], [-10.962, 8.581, -14.201], [-6.163, 9.375, -14.187], [-5.366, 6.287, -14.178], [-4.593, 3.124, -14.16], [0.108, 3.856, -14.125], [-3.039, 6.517, -13.179], [2.452, 4.107, -13.107], [-2.272, 3.537, -13.108], [-9.544, 7.375, -12.601], [-6.111, 4.543, -12.529], [-5.908, 7.855, -12.276], [0.01, 3.913, -11.459], [-11.677, 7.886, -11.297], [-3.91, 3.852, -11.277], [-7.846, 7.794, -11.036], [-4.034, 7.973, -10.91], [0.011, 2.006, -9.866], [-0.009, 5.813, -9.846], [-7.908, 9.875, -9.798], [-3.88, 5.832, -9.764], [-7.862, 5.949, -9.498], [-1.956, 1.949, -8.383], [1.924, 2.016, -8.34], [-1.923, 5.843, -8.316], [-5.981, 9.862, -8.248], [-5.819, 5.867, -8.234], [-9.846, 7.911, -6.959], [-5.88, 3.882, -6.955], [-5.894, 7.866, -6.944], [1.96, 3.95, -6.977], [-1.958, 3.893, -6.98], [-7.861, 7.862, -5.61], [-3.93, 3.931, -5.61], [-3.93, 7.862, -5.61], [0.0, 0.0, -5.61], [0.0, 3.931, -5.61], [-7.861, 9.827, -4.171], [-3.93, 5.896, -4.171], [-7.861, 5.896, -4.171], [0.0, 1.965, -4.171], [0.0, 5.896, -4.171], [-9.826, 9.827, -2.731], [-5.896, 5.896, -2.731], [-5.896, 9.827, -2.731], [-1.965, 1.965, -2.731], [-1.965, 5.896, -2.731], [-9.826, 7.862, -1.39], [-5.896, 3.931, -1.39], [-5.896, 7.862, -1.39], [1.965, 3.931, -1.39], [-1.965, 3.931, -1.39], [-7.861, 7.862, -0.048], [-3.93, 3.931, -0.048], [-3.93, 7.862, -0.048], [0.0, 0.0, -0.048], [0.0, 3.931, -0.048], [-7.861, 9.827, 1.39], [-3.93, 5.896, 1.39], [-7.861, 5.896, 1.39], [0.0, 1.965, 1.39], [0.0, 5.896, 1.39], [-9.826, 9.827, 2.83], [-5.896, 5.896, 2.83], [-5.896, 9.827, 2.83], [-1.965, 1.965, 2.83], [-1.965, 5.896, 2.83], [-9.826, 7.862, 4.172], [-5.896, 3.931, 4.172], [-5.896, 7.862, 4.172], [1.965, 3.931, 4.172], [-1.965, 3.931, 4.172], [-7.861, 7.862, 5.513], [-3.93, 3.931, 5.513], [-3.93, 7.862, 5.513], [0.0, 0.0, 5.513], [0.0, 3.931, 5.513], [-7.813, 9.812, 6.895], [-3.936, 5.889, 7.029], [-7.798, 5.884, 6.992], [-0.077, 1.98, 6.921], [-0.032, 5.907, 6.946], [1.966, 2.018, 8.205], [-5.866, 9.734, 8.37], [-2.046, 1.951, 8.407], [-1.937, 5.877, 8.451], [-5.878, 5.926, 8.547], [-9.995, 7.887, 9.449], [1.952, 3.876, 9.668], [-1.833, 3.904, 9.814], [-1.895, 7.819, 9.874], [-5.853, 7.899, 9.913], [-8.073, 8.182, 10.602], [0.121, 3.022, 10.924], [0.0, 0.478, 10.929], [-3.799, 4.031, 11.04], [-2.839, 7.79, 12.068], [-7.648, 10.013, 12.12], [-8.242, 6.565, 12.498], [-5.568, 8.319, 12.567], [-4.447, 5.872, 12.919], [-3.692, 2.753, 13.153], [0.965, 3.521, 13.205], [-10.112, 8.352, 13.377], [3.38, 3.801, 14.253], [-6.802, 5.462, 14.311], [-2.107, 6.315, 14.337], [-7.727, 8.615, 14.341], [-1.363, 3.134, 14.384], [-9.603, 6.587, 15.168], [-4.913, 7.427, 15.214], [-4.092, 4.351, 15.224], [0.604, 5.1, 15.237], [1.339, 1.934, 15.283], [-1.025, 1.486, 15.981], [-1.818, 4.681, 16.019], [-2.624, 7.812, 16.037], [-8.163, 10.16, 16.039], [-7.349, 6.99, 16.04], [-4.024, 9.231, 16.402], [2.273, 3.752, 16.411], [-3.222, 6.131, 16.423], [-2.474, 2.998, 16.436], [-8.794, 8.443, 16.453], [-6.497, 8.825, 17.292], [-11.204, 8.029, 17.306], [-0.97, 6.492, 17.308], [-0.21, 3.33, 17.314], [-5.696, 5.699, 17.316], [-8.469, 6.843, 18.189], [-9.255, 9.997, 18.206], [1.763, 5.286, 18.184], [-2.956, 4.515, 18.196], [-3.742, 7.647, 18.201], [-6.978, 10.364, 19.084], [0.096, 1.719, 19.087], [-0.686, 4.876, 19.088], [-5.398, 4.091, 19.089], [-6.196, 7.231, 19.088], [-7.591, 8.66, 19.456], [3.412, 3.95, 19.463], [-1.306, 3.168, 19.465], [-2.078, 6.317, 19.463], [-6.8, 5.527, 19.46], [-10.03, 8.251, 20.336], [0.976, 3.539, 20.335], [-3.732, 2.757, 20.338], [-4.52, 5.904, 20.338], [-5.309, 9.044, 20.333], [-7.298, 7.065, 21.228], [-8.088, 10.203, 21.228], [-1.014, 1.558, 21.23], [-1.794, 4.707, 21.232], [-2.575, 7.855, 21.229], [-9.737, 6.65, 22.103], [1.264, 1.928, 22.104], [0.481, 5.078, 22.109], [-4.223, 4.295, 22.104], [-5.015, 7.444, 22.104], [-6.414, 8.876, 22.474], [-11.138, 8.087, 22.477], [-0.138, 3.373, 22.481], [-0.909, 6.52, 22.483], [-5.628, 5.741, 22.478], [-8.862, 8.461, 23.368], [2.134, 3.739, 23.368], [-2.571, 2.955, 23.384], [-3.351, 6.113, 23.365], [-4.136, 9.261, 23.36]]}, "structure_relaxed_in_r2scan": {"lattice_angstrom": [[3.93, 3.931, 0.0], [-11.791, 7.861, 0.0], [0.416, 1.279, 41.402]], "species": ["Ta", "Ta", "Ta", "Ta", "Ta", "B", "B", "B", "B", "B", "B", "B", "B", "B", "B", "Ta", "Ta", "Ta", "Ta", "Ta", "Ta", "Ta", "Ta", "Ta", "Ta", "P", "P", "P", "P", "P", "P", "Ga", "Ga", "Ga", "Ga", "Ga", "As", "As", "As", "As", "As", "Ga", "Ga", "Ga", "Ga", "Ga", "P", "P", "P", "P", "P", "Ga", "Ga", "Ga", "Ga", "Ga", "As", "As", "As", "As", "As", "Ga", "Ga", "Ga", "Ga", "Ga", "P", "P", "P", "P", "P", "Ga", "Ga", "Ga", "Ga", "Ga", "As", "As", "As", "As", "As", "Ga", "Ga", "Ga", "Ga", "Ga", "P", "P", "P", "P", "P", "Ga", "Ga", "Ga", "Ga", "Ga", "As", "As", "As", "As", "As", "Ga", "Ga", "Ga", "Ga", "Ga", "P", "P", "P", "P", "P", "Ga", "Ga", "Ga", "Ga", "Ga", "As", "As", "Ta", "As", "As", "As", "P", "Ta", "Ta", "Ta", "Ta", "Ta", "Ta", "Ta", "Ta", "Ta", "Ta", "B", "B", "B", "B", "B", "B", "B", "B", "B", "B", "Ta", "Ta", "Ta", "Ta", "Ta", "Ta", "Ta", "Ta", "Ta", "Ta", "B", "B", "B", "B", "B", "B", "B", "B", "B", "B", "Ta", "Ta", "Ta", "Ta", "Ta", "Ta", "Ta", "Ta", "Ta", "Ta", "B", "B", "B", "B", "B", "B", "B", "B", "B", "B", "Ta", "Ta", "Ta", "Ta", "Ta"], "cartesian_positions_angstrom": [[-1.828, 6.819, -17.149], [-7.334, 9.141, -17.162], [-0.268, 0.508, -17.142], [-1.043, 3.661, -17.13], [-6.544, 6.024, -17.162], [-4.269, 6.406, -16.296], [-3.504, 3.24, -16.265], [-5.057, 9.532, -16.282], [-9.78, 8.695, -16.275], [1.242, 3.993, -16.256], [-10.426, 7.046, -15.906], [-5.668, 7.846, -15.905], [-4.859, 4.696, -15.886], [0.567, 2.351, -15.863], [-0.209, 5.492, -15.833], [-8.901, 10.496, -15.1], [-2.578, 5.071, -15.087], [-3.394, 8.252, -15.086], [-8.147, 7.421, -15.065], [-1.873, 1.906, -15.002], [-10.956, 8.552, -14.214], [-6.163, 9.367, -14.175], [-5.406, 6.282, -14.183], [-4.609, 3.147, -14.153], [0.128, 3.86, -14.107], [-3.08, 6.537, -13.179], [2.472, 4.108, -13.128], [-2.268, 3.513, -13.081], [-9.573, 7.366, -12.588], [-6.097, 4.56, -12.517], [-5.891, 7.843, -12.254], [-0.012, 3.912, -11.427], [-11.658, 7.904, -11.301], [-3.944, 3.838, -11.282], [-7.849, 7.816, -11.04], [-4.004, 7.984, -10.91], [0.006, 2.008, -9.848], [-0.013, 5.814, -9.828], [-7.907, 9.892, -9.788], [-3.875, 5.833, -9.766], [-7.86, 5.966, -9.496], [-1.961, 1.946, -8.368], [1.927, 2.014, -8.328], [-1.93, 5.852, -8.304], [-5.978, 9.863, -8.242], [-5.811, 5.878, -8.236], [-9.845, 7.911, -6.951], [-5.884, 3.893, -6.949], [-5.893, 7.871, -6.937], [1.961, 3.948, -6.965], [-1.959, 3.895, -6.972], [-7.861, 7.862, -5.61], [-3.93, 3.931, -5.61], [-3.93, 7.862, -5.61], [0.0, 0.0, -5.61], [0.0, 3.931, -5.61], [-7.861, 9.827, -4.171], [-3.93, 5.896, -4.171], [-7.861, 5.896, -4.171], [0.0, 1.965, -4.171], [0.0, 5.896, -4.171], [-9.826, 9.827, -2.731], [-5.896, 5.896, -2.731], [-5.896, 9.827, -2.731], [-1.965, 1.965, -2.731], [-1.965, 5.896, -2.731], [-9.826, 7.862, -1.39], [-5.896, 3.931, -1.39], [-5.896, 7.862, -1.39], [1.965, 3.931, -1.39], [-1.965, 3.931, -1.39], [-7.861, 7.862, -0.048], [-3.93, 3.931, -0.048], [-3.93, 7.862, -0.048], [0.0, 0.0, -0.048], [0.0, 3.931, -0.048], [-7.861, 9.827, 1.39], [-3.93, 5.896, 1.39], [-7.861, 5.896, 1.39], [0.0, 1.965, 1.39], [0.0, 5.896, 1.39], [-9.826, 9.827, 2.83], [-5.896, 5.896, 2.83], [-5.896, 9.827, 2.83], [-1.965, 1.965, 2.83], [-1.965, 5.896, 2.83], [-9.826, 7.862, 4.172], [-5.896, 3.931, 4.172], [-5.896, 7.862, 4.172], [1.965, 3.931, 4.172], [-1.965, 3.931, 4.172], [-7.861, 7.862, 5.513], [-3.93, 3.931, 5.513], [-3.93, 7.862, 5.513], [0.0, 0.0, 5.513], [0.0, 3.931, 5.513], [-7.826, 9.809, 6.887], [-3.947, 5.889, 7.02], [-7.821, 5.886, 6.985], [-0.095, 1.979, 6.919], [-0.049, 5.909, 6.945], [1.951, 2.012, 8.194], [-5.892, 9.716, 8.373], [-2.066, 1.957, 8.413], [-1.953, 5.88, 8.462], [-5.895, 5.93, 8.54], [-10.053, 7.874, 9.42], [1.915, 3.862, 9.652], [-1.848, 3.904, 9.825], [-1.924, 7.831, 9.87], [-5.895, 7.89, 9.908], [-8.12, 8.183, 10.54], [0.094, 3.001, 10.942], [-0.048, 0.458, 10.914], [-3.829, 4.07, 11.042], [-2.863, 7.759, 12.072], [-7.617, 9.98, 12.069], [-8.19, 6.583, 12.489], [-5.538, 8.319, 12.592], [-4.403, 5.877, 12.879], [-3.642, 2.754, 13.156], [1.022, 3.507, 13.215], [-10.032, 8.325, 13.364], [3.422, 3.782, 14.242], [-6.748, 5.478, 14.301], [-2.052, 6.344, 14.332], [-7.67, 8.594, 14.352], [-1.328, 3.102, 14.396], [-9.582, 6.582, 15.196], [-4.866, 7.445, 15.211], [-4.059, 4.36, 15.217], [0.621, 5.106, 15.245], [1.368, 1.92, 15.286], [-0.996, 1.458, 15.992], [-1.787, 4.676, 16.024], [-2.585, 7.823, 16.043], [-8.123, 10.142, 16.037], [-7.323, 6.988, 16.057], [-3.973, 9.24, 16.404], [2.284, 3.758, 16.417], [-3.185, 6.153, 16.422], [-2.458, 3.022, 16.45], [-8.753, 8.445, 16.464], [-6.464, 8.828, 17.3], [-11.178, 8.026, 17.302], [-0.933, 6.49, 17.313], [-0.186, 3.326, 17.307], [-5.651, 5.705, 17.312], [-8.437, 6.851, 18.202], [-9.232, 9.998, 18.21], [1.783, 5.295, 18.196], [-2.926, 4.529, 18.196], [-3.715, 7.663, 18.196], [-6.955, 10.356, 19.083], [0.12, 1.711, 19.084], [-0.655, 4.87, 19.085], [-5.372, 4.09, 19.083], [-6.16, 7.222, 19.084], [-7.589, 8.687, 19.458], [3.41, 3.974, 19.462], [-1.305, 3.192, 19.468], [-2.072, 6.344, 19.462], [-6.787, 5.55, 19.457], [-10.019, 8.256, 20.34], [0.988, 3.544, 20.331], [-3.719, 2.76, 20.341], [-4.497, 5.908, 20.335], [-5.292, 9.045, 20.332], [-7.289, 7.08, 21.22], [-8.081, 10.222, 21.222], [-1.012, 1.574, 21.228], [-1.785, 4.729, 21.231], [-2.571, 7.872, 21.221], [-9.719, 6.643, 22.093], [1.278, 1.927, 22.1], [0.506, 5.079, 22.109], [-4.208, 4.299, 22.102], [-4.996, 7.441, 22.093], [-6.413, 8.9, 22.465], [-11.15, 8.116, 22.479], [-0.142, 3.404, 22.483], [-0.918, 6.556, 22.488], [-5.621, 5.768, 22.47], [-8.869, 8.469, 23.353], [2.134, 3.751, 23.359], [-2.574, 2.973, 23.383], [-3.348, 6.129, 23.356], [-4.14, 9.27, 23.343]]}}], "notes_on_the_results": {"notes": ["in cells 1, 2, 3 and 4 the two interfaces together are rich in the semiconductor's anions, as the search could choose among a face's endings and add atoms; a real contact with fewer to draw on could have another barrier", "the search could add or remove atoms at the chemical potentials given, as if from a reservoir, and the interface energy includes what that gained; had the two crystals been their only source, with pure elements left over or the alloy's proportions shifted, the same cells would give 2.81 J/m², or less if those elements reacted in turn", "along (001) this ordered alloy is a stack of pure planes, and the search tried only three of each face's four endings, so which parent compound's layer meets the contact, and a surplus of up to a plane, may come from that limit or from only a slight preference"]}, "run_times": ["structure search with the learned potential PET-MAD, 5 runs (186 to 224 atoms): 934 to 1,175 s each on 16 vCPUs (AMD EPYC).", "r²SCAN relaxation in our DFT code, 4 runs (188 to 224 atoms): 380 to 1,048 s each on 16 vCPUs (AMD EPYC, Intel Xeon).", "r²SCAN single point in our DFT code (214 atoms): 304 s on 60 vCPUs (Intel Xeon).", "r²SCAN single point in our DFT code, 3 runs (188 to 224 atoms): 141 to 555 s each on 60 vCPUs (AMD EPYC, Intel Xeon)."]}